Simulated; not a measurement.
{"formula": "Sr2RhPd3In4", "space_group": "P-4m2", "property": "relaxed structure and formation energy", "method": {"name": "r²SCAN", "program": "dft", "known_error": "On alloys and other crystals with few anions or none in our tests, it missed measured formation enthalpies by 0.05 eV per atom and volumes by 1.5% on average. Its competing phases and elements may have used any of our builds. Put on one zero, their energies agreed within 0.13 meV per atom in nine of ten, but about one magnetic run in fifty ended in another state."}, "notes": ["A learned potential took the relaxation's first steps, and DFT finished it. No distortion of lower symmetry was looked for, except any that an order of spins or orbitals brings, so the crystal may be unstable against one.", "The hull is built from a list of measured and predicted phases of these elements, in the same method. Most of those were relaxed by a learned potential and then loosely by DFT, which in a few left the potential's cell as it was.", "In our tests the cohesive energies of 22 transition metals missed by 0.4 eV per atom on average, and a compound carries its elements' errors in proportion.", "The states at the Fermi level are averaged over about 0.1 eV.", "A label such as Pd1 counts that element's sites, in the structure's order.", "Our list of phases has no other structure of this formula, so none was compared."], "values": {"formation_energy_eV_per_atom": -0.643, "energy_above_hull_meV_per_atom": 31, "cohesive_energy_eV_per_atom": 3.74, "band_gap_eV": 0.0, "states_at_fermi_level_per_eV_per_atom": 0.5, "unenhanced_sommerfeld_coefficient_mJ_per_K2_per_mol_of_atoms": 1.17, "density_g_per_cm3": 7.59, "volume_Å3_per_atom": 23.11, "magnetic_order": "none", "dimensions_of_bonding": 3, "is_polar": false, "nearest_neighbours_Å": {"Pd–In": 2.66, "Rh–In": 2.66, "Sr–Rh": 3.47}, "neighbours": {"Sr": "2 Rh at 3.47 Å, 6 Pd (2 at 3.47 and 4 at 3.54 Å) and 8 In (4 at 3.49 and 4 at 3.67 Å)", "Rh": "4 In at 2.66 Å, 4 Pd at 3.25 Å and 4 Sr at 3.47 Å [distorted cuboctahedron]", "Pd1": "4 In at 2.66 Å, 4 Rh at 3.25 Å and 4 Sr at 3.47 Å [distorted cuboctahedron]", "Pd2": "5 In (1 at 2.66 and 4 at 2.73 Å) and 4 Sr at 3.54 Å", "In1 and In2": "4 Pd at 2.73 Å, 4 In at 3.25 Å and 4 Sr at 3.67 Å [distorted cuboctahedron]", "In3": "2 Rh at 2.66 Å, 3 Pd at 2.66 Å and 4 Sr at 3.49 Å"}, "lowest_mixture_of_other_formulas": [{"formula": "SrPd3In2", "space_group": "P6mm", "share_of_atoms": 0.3, "formation_energy_eV_per_atom": -0.719, "structure_is_from": "our own calculations"}, {"formula": "SrPdIn", "space_group": "Pnma", "share_of_atoms": 0.3, "formation_energy_eV_per_atom": -0.72, "structure_is_from": "the Materials Project"}, {"formula": "RhIn", "space_group": "Pm-3m", "share_of_atoms": 0.2, "formation_energy_eV_per_atom": -0.515, "structure_is_from": "the Materials Project"}, {"formula": "SrPdIn2", "space_group": "Cmcm", "share_of_atoms": 0.2, "formation_energy_eV_per_atom": -0.697, "structure_is_from": "the Materials Project"}], "energy_above_that_mixture_meV_per_atom": 31}, "structure": {"cell": {"a": 4.595, "c": 10.943}, "sites": [["Sr", "2g", 0, 0.5, 0.2382], ["Rh", "1a", 0, 0, 0], ["Pd", "1b", 0.5, 0.5, 0], ["Pd", "2g", 0, 0.5, 0.6341], ["In", "1c", 0.5, 0.5, 0.5], ["In", "1d", 0, 0, 0.5], ["In", "2g", 0, 0.5, 0.8776]], "relaxed_in": "r²SCAN", "before_relaxation": {"source": "a calculated one from the Alexandria database", "space_group": "P-4m2", "cell": {"a": 4.596, "c": 11.201}, "sites": [["Sr", "2g", 0, 0.5, 0.2372], ["Rh", "1a", 0, 0, 0], ["Pd", "1b", 0.5, 0.5, 0], ["Pd", "2g", 0, 0.5, 0.6364], ["In", "1c", 0.5, 0.5, 0.5], ["In", "1d", 0, 0, 0.5], ["In", "2g", 0, 0.5, 0.8761]]}}, "notes_on_the_results": {"notes": ["The formation energy is relative to fcc Sr (ferromagnetic in r²SCAN, unlike the real metal; the moments lower that metal by about 8 meV per Sr atom), fcc Rh, fcc Pd (ferromagnetic in r²SCAN, unlike the real metal; the moments lower that metal by about 10 meV per Pd atom) and tetragonal In.", "No lower state came from starting with parallel or opposed spins."]}, "run_times": {"relaxation_and_ground_state": ["The learned potential PET-MAD, first guess at the structure, which DFT may not use (10 atoms): 12 s on 4 vCPUs (AMD EPYC).", "r²SCAN single point, 6 runs (10 atoms): from 14 s (144 k-points, light settings) to 33 s (384 k-points) on 4 vCPUs (AMD EPYC), summing to 2.4 min.", "r²SCAN single point, 3 runs (20 atoms, 72 k-points, spin-polarised, light settings): 17 to 21 s each on 16 vCPUs (AMD EPYC), summing to 57 s.", "r²SCAN relaxation (10 atoms, 192 k-points, 5 steps): 15 s on 16 vCPUs (AMD EPYC).", "r²SCAN single point with band energies (10 atoms, 196 k-points, bands at 111 k-points): 17 s on 16 vCPUs (AMD EPYC).", "Together these used 34 vCPU-minutes."]}}